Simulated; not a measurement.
{"reaction": "Mo(iPrCp)2H2 → Mo(iPrCp)2 + H2", "what": "Reductive elimination of H–H from dihydridobis(isopropylcyclopentadienyl)molybdenum, in the gas", "ligands": {"iPrCp": "isopropylcyclopentadienyl"}, "about": "Each species is calculated as one uncharged molecule in vacuum, in its lowest form found, whatever its form in a real solid, liquid or vapour. Molecules are chosen to fill series, and some have never been made.", "series": ["Reductive elimination of H–H from MoH2Z2, in the gas"], "method": {"program": "The DFT code, in Gaussian basis sets, with all electrons and scalar relativity (X2C).", "structures": "Shapes, conformers and spins were searched with the learned potential OrbMol-v2. The lowest few of each spin were then relaxed in PBE0-D3(BJ), which also gave the harmonic vibrations. That used x2c-TZVPPall on C and H, and the energies' basis on other atoms.", "energies": "Single points on those structures, each with a search for lower electronic states, in x2c-TZVPPall (quadruple zeta from K on) with added diffuse functions, and with no counterpoise correction. Open shells are unrestricted, and so is a singlet where that lowers it. Each species has the spin that is lowest in ωB97M-V, which is the main method. ωB97M(2) is a double hybrid. Its second-order term can fail badly for a partly filled d shell, above all in the first row.", "thermal_terms": "An ideal gas at 1 bar, of rigid rotors with PBE0-D3(BJ)'s unscaled harmonic vibrations. The entropy of modes under about 100 cm⁻¹ is damped by Grimme's formula. Only one conformer counts, so entropies and free energies of floppy molecules are rough. All the methods share these terms, and the spin–orbit shift.", "charges_and_bond_orders": "Intrinsic charges and spin populations come from the DFT code's own form of intrinsic atomic orbitals, and bond orders are Wiberg–Mayer indices in similar orbitals.", "spin_orbit_coupling": "Its shift is that of self-consistent two-component PBE0, in a triple-zeta basis with spin–orbit core potentials on heavy atoms. A light degenerate radical has its first-order lowering instead, and a free F, Cl or Br atom has its hydride's shift plus that lowering (an atom's from the DFT code's built-in PBE atom)."}, "check_against_measurements": "This reaction counts as unchecked, as the check had too few cases like it. On 16 measured enthalpies of reductive elimination (of H2, CH4, SiH4 or a halogen, mostly from groups 13 and 14), ωB97M-V is off by a mean of 11 kJ/mol (3.7%), and passes the marks that were set beforehand.", "check_of_the_search": "Of 139 random reactions that were searched again, with 2.5 times the effort and other random starts, 0 of 263 species and 2 of 32 saddles came out over 4 kJ/mol lower. The largest fall in a barrier was 41 kJ/mol (13%). The reaction enthalpies moved by a mean of 0.1 kJ/mol (0.04%). That leaves out 1 whose repeat hadn't ended.", "products_less_reactants": {"enthalpy_at_298_K_kJ_per_mol": {"ωB97M-V": 106.2, "PBE0-D3(BJ)": 110.2, "r²SCAN-D4": 111.9, "ωB97M(2)": 135.2}, "agreement": "The 4 values agree on its sign. They span 29 kJ/mol, or 27% of ωB97M-V's.", "its_parts_kJ_per_mol": {"ωB97M-V electronic energy": 118.9, "spin–orbit shift": -0.2, "PBE0-D3(BJ) zero-point energy": -21.8, "heating to 298 K": 9.3}, "PBE0-D3(BJ)_entropy_at_298_K_J_per_mol_K": 142, "ωB97M-V_Gibbs_energy_at_1_bar_kJ_per_mol": {"298 K": 64, "500 K": 35, "700 K": 6}, "D3(BJ)_dispersion's_part_of_PBE0's_value_kJ_per_mol": 11.1}, "barrier": {"path": "One step, in the reactant's spin, in which a hydrogen moves from the centre to the ligand, which leaves. No other mechanism was searched, and one may be faster. No saddle in the product's spin was searched, nor the crossing to it, so the real rate may be higher or lower by powers of ten.", "no_result": "The learned potential OrbMol-v2 found a saddle point, but neither PBE0-D3(BJ) nor ωB97M-V gave one from it that joins these reactants and products. That doesn't show that there is none."}, "species": [{"species": "Mo(iPrCp)2H2", "name": "dihydridobis(isopropylcyclopentadienyl)molybdenum", "formula": "C16H24Mo", "spin": "singlet", "spins_tried": ["singlet", "triplet"], "starts_relaxed": {"by the learned potential": 50, "by DFT, until clearly higher": 3}, "in_PBE0-D3(BJ)": {"bonds_to_the_centre": [{"ligand": "iPrCp", "count": 1, "binds": "by 5 of its 5 possible donor atoms", "distances_Å": {"Mo–C": [2.226, 2.258, 2.271, 2.308, 2.342]}, "sum_of_those_bonds'_orders": 1.71, "ligand's_intrinsic_charge_e": -0.2}, {"ligand": "iPrCp", "count": 1, "binds": "by 5 of its 5 possible donor atoms", "distances_Å": {"Mo–C": [2.224, 2.261, 2.263, 2.314, 2.332]}, "sum_of_those_bonds'_orders": 1.71, "ligand's_intrinsic_charge_e": -0.2}, {"ligand": "H", "count": 2, "distances_Å": {"Mo–H": 1.675}, "bond_order": 0.76, "relaxed_force_constant_N_per_m": 213, "ligand's_intrinsic_charge_e": -0.12}], "angles_degrees": {"H–Mo–H": [76], "H–Mo–iPrCp": [100, 101], "iPrCp–Mo–iPrCp": [153]}, "centre's_charge_e": {"intrinsic": 0.65, "Bader": 1.29}, "dipole_moment_D": 1.0, "highest_filled_level_eV": -4.84, "orbital_gap_eV": 4.55, "zero_point_energy_kJ_per_mol": 930.6, "entropy_at_298_K_J_per_mol_K": 550, "strongest_harmonic_infrared_bands_[cm⁻¹,km/mol]": [[777, 46], [3045, 72], [3119, 48], [3126, 97], [3133, 46]], "atoms_Å": "Mo 0.000 0.000 0.000; C 1.798 -1.098 0.849; C 1.303 -0.306 1.921; C 0.902 -0.804 3.282; C 0.362 -2.226 3.256; C -0.070 0.128 3.988; C 1.390 1.050 1.514; C 1.948 1.122 0.211; C 2.206 -0.219 -0.198; H 1.891 -2.171 0.850; H 1.833 -0.817 3.866; H 0.136 -2.562 4.269; H -0.555 -2.269 2.663; H 1.077 -2.929 2.825; H -0.300 -0.253 4.985; H -0.999 0.203 3.421; H 0.338 1.133 4.105; H 1.079 1.897 2.101; H 2.176 2.023 -0.333; H 2.658 -0.521 -1.129; C -0.947 -1.569 -1.328; C -2.034 -0.844 -0.769; C -3.161 -1.450 0.016; C -3.879 -0.440 0.896; C -4.137 -2.128 -0.944; C -1.915 0.500 -1.198; C -0.772 0.630 -2.029; C -0.175 -0.663 -2.116; H -0.780 -2.628 -1.215; H -2.726 -2.220 0.660; H -3.178 0.068 1.558; H -4.388 0.315 0.291; H -4.638 -0.937 1.503; H -3.636 -2.881 -1.555; H -4.942 -2.617 -0.392; H -4.587 -1.395 -1.618; H -2.582 1.302 -0.929; H -0.453 1.527 -2.533; H 0.694 -0.919 -2.700; H -0.749 1.361 0.626; H -0.923 -0.592 1.259"}}, {"species": "Mo(iPrCp)2", "name": "bis(isopropylcyclopentadienyl)molybdenum", "formula": "C16H22Mo", "spin": "triplet", "⟨S²⟩_in_ωB97M-V": 2.011, "spins_tried": ["singlet", "triplet", "quintet"], "electronic_energies_of_other_low_spins_over_this_one_kJ_per_mol": {"broken-symmetry singlet (a mixture of spins, with ⟨S²⟩ = 0.99 in ωB97M-V)": {"ωB97M-V": 22.4, "PBE0-D3(BJ)": 24.6, "r²SCAN-D4": 27.0, "ωB97M(2)": 22.0}}, "starts_relaxed": {"by the learned potential": 74, "by DFT, until clearly higher": 6}, "in_PBE0-D3(BJ)": {"bonds_to_the_centre": [{"ligand": "iPrCp", "count": 2, "binds": "by 5 of its 5 possible donor atoms", "distances_Å": {"Mo–C": [2.24, 2.242, 2.3, 2.307, 2.359]}, "sum_of_those_bonds'_orders": 1.63, "ligand's_intrinsic_charge_e": -0.39}], "angles_degrees": {"iPrCp–Mo–iPrCp": [176]}, "centre's_charge_e": {"intrinsic": 0.79, "Bader": 1.12}, "centre's_intrinsic_spin_population": 1.98, "dipole_moment_D": 0.89, "highest_filled_level_eV": -4.42, "orbital_gap_eV": 3.08, "zero_point_energy_kJ_per_mol": 882.4, "entropy_at_298_K_J_per_mol_K": 561, "strongest_harmonic_infrared_bands_[cm⁻¹,km/mol]": [[1040, 39], [3041, 78], [3047, 52], [3120, 97], [3128, 98]], "atoms_Å": "Mo 0.000 0.000 0.000; C 0.102 -1.176 -1.982; C -0.678 -1.970 -1.106; C -0.408 -3.383 -0.682; C 1.075 -3.680 -0.523; C -1.053 -4.353 -1.671; C -1.814 -1.207 -0.737; C -1.752 0.060 -1.393; C -0.552 0.078 -2.171; H 1.036 -1.471 -2.434; H -0.892 -3.527 0.291; H 1.227 -4.696 -0.155; H 1.596 -3.596 -1.480; H 1.545 -2.984 0.174; H -2.123 -4.163 -1.769; H -0.603 -4.245 -2.660; H -0.916 -5.387 -1.346; H -2.599 -1.543 -0.076; H -2.503 0.833 -1.356; H -0.226 0.869 -2.828; C 0.042 0.664 2.209; C 1.247 -0.054 2.003; C 1.713 -1.271 2.744; C 0.574 -2.202 3.130; C 2.513 -0.851 3.977; C 1.978 0.624 0.995; C 1.239 1.772 0.581; C 0.027 1.796 1.340; H -0.735 0.400 2.909; H 2.390 -1.816 2.077; H -0.105 -1.717 3.836; H -0.008 -2.497 2.256; H 0.959 -3.102 3.612; H 1.878 -0.300 4.674; H 3.349 -0.205 3.704; H 2.910 -1.725 4.498; H 2.943 0.318 0.619; H 1.565 2.517 -0.129; H -0.734 2.560 1.308"}}, {"species": "H2", "name": "hydrogen", "formula": "H2", "smiles": "[H][H]", "spin": "singlet"}], "run_times": ["search over shapes, conformers and spins, with the learned potential OrbMol-v2, 3 runs (2 to 41 atoms): 10 to 607 s each on 4 vCPUs (AMD EPYC).", "PBE0-D3(BJ) relaxations and vibrations, in the DFT code, 2 runs (39 to 41 atoms): 920 to 3,209 s each on 16 vCPUs (AMD EPYC).", "single points in four functionals, with PBE0's charges and bond orders, in the DFT code, 3 runs (39 to 41 atoms): 604 to 666 s each on 16 vCPUs (AMD EPYC).", "PBE0-D3(BJ) relaxations and vibrations, in the DFT code (2 atoms): 3 s on 4 vCPUs (AMD EPYC).", "single points in four functionals, with PBE0's charges and bond orders, in the DFT code (2 atoms): 10 s on 4 vCPUs (AMD EPYC).", "PBE0 single points without and with spin–orbit coupling, in the DFT code, 2 runs (39 to 41 atoms): 26 to 270 s each on 16 vCPUs (AMD EPYC).", "PBE0 single points without and with spin–orbit coupling, in the DFT code (2 atoms): 3 s on 4 vCPUs (AMD EPYC).", "search for the saddle point, with the learned potential OrbMol-v2 (41 atoms): 2,135 s on 4 vCPUs (AMD EPYC).", "PBE0-D3(BJ) saddle search and vibrations, in the DFT code (41 atoms): 4,277 s on 16 vCPUs (AMD EPYC).", "ωB97M-V saddle search, relaxations and vibrations, in the DFT code (41 atoms): 1,434 s on 32 vCPUs (AMD EPYC)."]}